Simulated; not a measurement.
{"formula": "ScSbTe3", "space_group": "Pnma", "property": "effective masses", "method": {"name": "r²SCAN+rVV10 without spin–orbit coupling or phonons, as the bare bands' conductivity masses, averaged over each edge's carriers at 300 K", "program": "The DFT code and BoltzTraP2 26.3.1", "known_error": "In our tests against HSE06 with spin–orbit coupling, r²SCAN's mean masses were 8% off for the electrons of 12 semiconductors and 13% off for the holes of nine, which were mostly too light."}, "notes": ["A carrier's mass is the harmonic mean over directions.", "The distance to the next band is the least at one k-point, among the states within 0.1 eV of the edge.", "Spin–orbit coupling on its heavy atoms can change the masses markedly.", "Coordinates of k are in the reciprocal axes of the conventional cell.", "The remaining notes are on the crystal's structure and ground state.", "Without spin–orbit coupling, a narrow gap in r²SCAN+rVV10 of a compound of Sb, Te, Hg or Tl can be too wide as well as too narrow.", "With spin–orbit coupling a gap in r²SCAN+rVV10 is usually too narrow, so it needn't be nearer the real one than the gap without."], "caution": "Some of these results are doubtful; see the notes after them.", "values": {"electron_mass_mₑ": 0.64, "electron_masses_by_direction_mₑ": {"along b": 0.34, "along c": 0.79, "along a": 2.0}, "electron_density_of_states_mass_mₑ": 1.1, "effective_density_of_conduction_states_at_300_K_per_cm3": 3e+19, "conduction_bottom_at": "Γ", "distance_to_the_next_conduction_band_eV": 0.0, "hole_mass_mₑ": 0.78, "hole_masses_by_direction_mₑ": {"along b": 0.68, "along a": 0.73, "along c": 1.0}, "hole_density_of_states_mass_mₑ": 1.2, "effective_density_of_valence_states_at_300_K_per_cm3": 3.3e+19, "valence_top_at": "near k = (0.33, 0, 0)", "distance_to_the_next_valence_band_eV": 0.0}, "structure": {"cell": {"a": 10.54, "b": 4.187, "c": 14.708}, "sites": [["Sc", "4c", 0.1518, 0.25, 0.0357], ["Sb", "4c", 0.047, 0.25, 0.6447], ["Te", "4c", 0.1666, 0.25, 0.4688], ["Te", "4c", 0.2885, 0.25, 0.2102], ["Te", "4c", 0.4944, 0.25, 0.6212]], "relaxed_in": "r²SCAN+rVV10", "starting_structure": "a calculated one from the Alexandria database"}, "ground_state": {"method": "r²SCAN+rVV10", "program": "dft", "energy_above_hull_meV_per_atom": 21, "magnetic_order": "none"}, "notes_on_the_results": {"notes": ["With spin–orbit coupling the conduction bottom is at a point near k = (0.17, 0, 0), so the electrons' masses may differ from these.", "The remaining notes are on the crystal's structure and ground state.", "The ground state's band edges weren't searched for again with spin–orbit coupling, so its gap with that may be too wide."]}, "run_times": {"this_property": ["r²SCAN+rVV10 single point with band energies, 7 runs (20 atoms, 48 k-points): from 7 s (bands at 2 k-points) to 67 s (bands at 320 k-points) on 16 vCPUs (AMD EPYC), summing to 4.6 min.", "BoltzTraP2, band interpolation and Boltzmann transport (20 atoms, 12 bands, 622 irreducible k-points): 9 s on 4 vCPUs (AMD EPYC).", "Together these used 74 vCPU-minutes."]}}